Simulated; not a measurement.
{"formula": "TaVRhIr", "space_group": "I-4m2", "property": "Bader charges", "method": {"name": "r²SCAN, with Bader's analysis of the density", "program": "our DFT code", "known_error": "In our tests on over 100 crystals, our DFT code's and VASP's mean charges of an element differed by 0.01 e in the median, and by about 0.3 e at most, in perchlorates, where our DFT code's match a calculation with all the electrons."}, "notes": ["A Bader charge is not an oxidation state: in a salt it's usually smaller, and in an alloy it also counts how the atoms share the space.", "Our own script averages the atoms' charges, and gives any maximum of the density on a bond between two like atoms of a non-metal or metalloid to those atoms.", "Electrons between the atoms, as in an electride, count as an atom's unless the density has a maximum there.", "The values leave out spin–orbit coupling.", "The remaining notes are on the crystal's structure and ground state.", "r²SCAN can give a metal moments that are too large, or that the real one lacks, and can choose the wrong order."], "caution": "The crystal's structure or ground state is in some doubt; see the notes after the results.", "values": {"mean_charges_e": {"Ta": 1.36, "V": 1.09, "Rh": -0.93, "Ir": -1.52}, "mean_basin_volumes_Å3": {"Ta": 12.9, "V": 9.8, "Rh": 16.8, "Ir": 19.9}}, "structure": {"cell": {"a": 4, "c": 7.423}, "sites": [["Ta", "2a", 0, 0, 0], ["V", "2b", 0, 0, 0.5], ["Rh", "2c", 0, 0.5, 0.25], ["Ir", "2d", 0, 0.5, 0.75]], "relaxed_in": "r²SCAN", "starting_structure": "a calculated one from the Alexandria database"}, "ground_state": {"method": "r²SCAN", "program": "our DFT code", "energy_above_hull_meV_per_atom": 44, "magnetic_order": "antiferromagnetic"}, "notes_on_the_results": {"notes": ["The remaining notes are on the crystal's structure and ground state.", "In its magnetic order, a distortion strains the crystal by up to 0.4%, which is averaged out in the structure that is given."]}, "run_times": {"this_property": ["Our DFT code, r²SCAN single point with Bader charges (8 atoms, 720 k-points, spin-polarised): 44 s on 16 vCPUs (AMD EPYC)."]}}